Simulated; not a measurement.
{"formula": "BaSi7P10", "space_group": "P1", "property": "spontaneous polarisation and its reversal", "method": {"name": "r²SCAN, with a search for a non-polar structure from which the Berry phase could be followed, at 0 K", "program": "The DFT code, with our own scripts for that search", "known_error": "The error of these figures isn't known, since our tests against measurement counted no such run."}, "notes": ["Of three far references that were found, DFT was given only the two that a learned potential, PET-OMat, chose after relaxing each itself. No value here is the potential's.", "The search can miss a real ferroelectric, as in our tests it did NaNO₂, which reverses by turning its groups."], "caution": "Some of these results are doubtful; see the notes after them.", "values": {"spontaneous_polarisation_μC_per_cm2": null, "switching_barrier_upper_bound_meV_per_atom": null, "polar_well_depth_upper_bound_meV_per_atom": null, "ideal_switching_field_upper_bound_MV_per_cm": null}, "structure": {"cell": {"a": 6.218, "b": 8.157, "c": 8.203, "alpha": 106.8, "beta": 98.75, "gamma": 105.32}, "sites": [["Ba", "1a", -0.002, 0.0011, 0.0004], ["Si", "1a", 0.0407, 0.825, 0.4482], ["Si", "1a", 0.2354, 0.586, 0.0878], ["Si", "1a", 0.4145, 0.2986, 0.7394], ["Si", "1a", 0.4861, 0.6427, 0.5236], ["Si", "1a", 0.5692, 0.0114, 0.3634], ["Si", "1a", 0.6651, 0.3833, 0.1722], ["Si", "1a", 0.9463, 0.4645, 0.6196], ["P", "1a", 0.1008, 0.3566, 0.8182], ["P", "1a", 0.2087, 0.7265, 0.6459], ["P", "1a", 0.2784, 0.092, 0.4575], ["P", "1a", 0.3527, 0.4327, 0.2535], ["P", "1a", 0.4493, 0.8453, 0.0837], ["P", "1a", 0.5436, 0.1678, 0.9136], ["P", "1a", 0.6659, 0.554, 0.7262], ["P", "1a", 0.7554, 0.9069, 0.5576], ["P", "1a", 0.8352, 0.255, 0.3486], ["P", "1a", 0.9178, 0.6393, 0.1659]], "relaxed_in": "r²SCAN", "starting_structure": "a calculated one from the Open Quantum Materials Database"}, "ground_state": {"method": "r²SCAN", "program": "dft", "energy_above_hull_meV_per_atom": 0, "magnetic_order": "none"}, "notes_on_the_results": {"notes": ["This run failed a check, so its figures are only in these notes, as calculated, and aren't given as values. The non-polar structure that was found is so distant that, without a firm path to it, it says little of the polar well.", "No polarisation or barrier is given. The reference is a non-polar structure halfway to the reversed crystal, but it has no gap, or one under 0.15 eV, in r²SCAN (whose gaps are usually too narrow). Each atom is taken straight to a nearby place of its kind in the reversed copy, so routes on which a group turns far, and most on which layers slide, aren't tried.", "Relaxed with its symmetry held, the reference has space group P-1, and came out 378 meV per atom above the crystal.", "With its own axes and origin, it has a = 6.45 Å, b = 7.54 Å, c = 8.904 Å, alpha = 106.57°, beta = 109.27° and gamma = 101.58°, with Ba at 1a (0, 0, 0), Si at 1g (0, 0.5, 0.5), Si at 2i (0.3677, 0.9732, 0.7142), Si at 2i (0.3871, 0.6453, 0.9007), Si at 2i (0.4306, 0.3036, 0.5555), P at 1d (0.5, 0, 0), P at 1f (0.5, 0, 0.5), P at 2i (0.0091, 0.4228, 0.2312), P at 2i (0.0275, 0.2033, 0.3707), P at 2i (0.4088, 0.3125, 0.8169) and P at 2i (0.4172, 0.6375, 0.6383).", "The reference lies so high that it says little of how firmly the crystal is polar, and no depth is given for the polar well.", "The search found only far references, which take a large shear, or a shift of over 1.2 Å for some atom or 0.56 Å as a root mean square. A real crystal may well not switch by so long a route.", "The remaining notes are on the crystal's structure and ground state.", "At its size, the gap in r²SCAN is typically 20 to 40% too narrow, by our tests, and can be under half the real one."]}, "run_times": {"this_property": ["The learned potential PET-OMat, screening of polarisation-switching paths (18 atoms, 3 paths): 17 s on 4 vCPUs (Intel Xeon).", "r²SCAN relaxation, 5 runs (18 atoms): from 23 s (120 k-points, 8 steps) to 34 s (280 k-points, 6 steps) on 16 vCPUs (AMD EPYC), summing to 2.2 min.", "r²SCAN single point, 2 runs (18 atoms): 17 s (280 k-points) and 17 s (270 k-points) on 16 vCPUs (AMD EPYC).", "Together these used 46 vCPU-minutes."]}}